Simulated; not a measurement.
{"formula": "BaSrZnTe3", "space_group": "Pnma", "property": "relaxed structure and formation energy", "method": {"name": "r²SCAN+rVV10", "program": "dft"}, "notes": ["A learned potential took the relaxation's first steps, and DFT finished it. No distortion of lower symmetry was looked for, except any that an order of spins or orbitals brings, so the crystal may be unstable against one.", "The values with spin–orbit coupling rest on a further run, with no atom moved. All the others leave it out.", "The hull is built from a list of measured and predicted phases of these elements, in the same method. Most of those were relaxed by a learned potential and then loosely by DFT, which in a few left the potential's cell as it was.", "A label such as Te1 counts that element's sites, in the structure's order.", "Our list of phases has no other structure of this formula, so none was compared.", "The gap in r²SCAN+rVV10 is typically 20 to 30% too narrow, by our tests.", "With spin–orbit coupling a gap in r²SCAN+rVV10 is usually too narrow, so it needn't be nearer the real one than the gap without."], "caution": "Some of these results are doubtful; see the notes after them.", "values": {"formation_energy_eV_per_atom": -1.522, "energy_above_hull_meV_per_atom": 41, "cohesive_energy_eV_per_atom": 3.75, "band_gap_eV": 1.78, "gap_is_direct": true, "least_direct_gap_eV": 1.78, "density_g_per_cm3": 5.46, "volume_Å3_per_atom": 34.11, "magnetic_order": "none", "formation_energy_with_spin_orbit_eV_per_atom": -1.514, "band_gap_with_spin_orbit_eV": 1.54, "least_direct_gap_with_spin_orbit_eV": 1.54, "dimensions_of_bonding": 3, "is_polar": false, "nearest_neighbours_Å": {"Zn–Te": 2.63, "Sr–Te": 3.39, "Ba–Te": 3.41}, "neighbours": {"Ba": "7 Te at 3.41 to 3.62 Å", "Sr": "7 Te at 3.39 to 3.50 Å", "Zn": "4 Te (1 at 2.63, 1 at 2.64 and 2 at 2.71 Å) [ZnTe₄ tetrahedron, angles 105 to 113°]", "Te1": "2 Zn at 2.71 Å (113° apart), 1 Sr at 3.50 Å and 3 Ba (2 at 3.51 and 1 at 3.62 Å)", "Te2": "1 Zn at 2.64 Å, 4 Sr (2 at 3.39 and 2 at 3.40 Å) and 1 Ba at 3.54 Å", "Te3": "1 Zn at 2.63 Å, 3 Ba (2 at 3.41 and 1 at 3.54 Å) and 2 Sr at 3.49 Å"}, "shortest_distances_of_other_pairs_Å": {"Sr–Zn": 3.85}, "lowest_mixture_of_other_formulas": [{"formula": "BaTe", "space_group": "Fm-3m", "share_of_atoms": 0.333, "formation_energy_eV_per_atom": -2.114, "structure_is_from": "the Materials Project"}, {"formula": "SrTe", "space_group": "Fm-3m", "share_of_atoms": 0.333, "formation_energy_eV_per_atom": -2.04, "structure_is_from": "the Materials Project"}, {"formula": "ZnTe", "space_group": "F-43m", "share_of_atoms": 0.333, "formation_energy_eV_per_atom": -0.534, "structure_is_from": "the Materials Project"}], "energy_above_that_mixture_meV_per_atom": 41}, "structure": {"cell": {"a": 9.576, "b": 4.524, "c": 18.896}, "sites": [["Ba", "4c", 0.2481, 0.25, 0.04], ["Sr", "4c", 0.0743, 0.25, 0.7839], ["Zn", "4c", 0.1393, 0.25, 0.3623], ["Te", "4c", 0, 0.25, 0.6028], ["Te", "4c", 0.1899, 0.25, 0.225], ["Te", "4c", 0.3861, 0.25, 0.423]], "relaxed_in": "r²SCAN+rVV10", "before_relaxation": {"source": "a calculated one from the Open Quantum Materials Database", "space_group": "Pnma", "cell": {"a": 9.676, "b": 4.573, "c": 19.039}, "sites": [["Ba", "4c", 0.2469, 0.25, 0.0392], ["Sr", "4c", 0.0775, 0.25, 0.7834], ["Zn", "4c", 0.1374, 0.25, 0.3627], ["Te", "4c", 0.0023, 0.25, 0.6022], ["Te", "4c", 0.1866, 0.25, 0.2248], ["Te", "4c", 0.3854, 0.25, 0.4225]]}}, "notes_on_the_results": {"notes": ["Through its 7 Te, Ba shares edges with 6 Ba, 5 Sr and 3 Zn, and corners with 3 Sr and 4 Zn. Through its 7 Te, Sr shares faces with 2 Sr, edges with 5 Ba, 2 Sr and 4 Zn, and corners with 3 Ba and 4 Sr. Through its 4 Te, Zn shares edges with 3 Ba and 4 Sr, and corners with 4 Ba and 2 Zn (Zn–Te–Zn 113°).", "The formation energy is relative to bcc Ba, fcc Sr (ferromagnetic in r²SCAN+rVV10, unlike the real metal; the moments lower that metal by about 8 meV per Sr atom), hcp Zn and trigonal Te.", "No moments survive from a start with parallel spins.", "The band gap is direct, at Γ.", "Its band edges weren't searched for again with spin–orbit coupling, so its gap with that may be too wide."], "on_the_method": {"known_error": "On compounds with a large volume per atom in our tests, it missed measured formation enthalpies by 0.06 eV per atom and volumes by 1.7% on average. Its competing phases and elements may have used any of our builds. Put on one zero, their energies agreed within 0.13 meV per atom in nine of ten, but about one magnetic run in fifty ended in another state."}}, "run_times": {"relaxation_and_ground_state": ["The learned potential PET-MAD, first guess at the structure, which DFT may not use (24 atoms): 12 s on 4 vCPUs (Intel Xeon).", "r²SCAN+rVV10 single point, 2 runs (24 atoms): 18 s (12 k-points, spin-polarised) and 31 s (60 k-points) on 16 vCPUs (Intel Xeon).", "r²SCAN+rVV10 single point (24 atoms, 8 k-points): 23 s on 4 vCPUs (Intel Xeon).", "r²SCAN+rVV10 relaxation (24 atoms, 12 k-points, 5 steps): 23 s on 16 vCPUs (Intel Xeon).", "r²SCAN+rVV10 single point with band energies (24 atoms, 12 k-points, bands at 32 k-points): 20 s on 16 vCPUs (Intel Xeon).", "r²SCAN+rVV10 single point with band energies (24 atoms, 12 k-points, bands at 4 k-points): 29 s on 4 vCPUs (Intel Xeon).", "r²SCAN+rVV10+SOC single point with band energies (24 atoms, 8 k-points, bands at 11 k-points): 43 s on 16 vCPUs (Intel Xeon).", "Together these used 40 vCPU-minutes."]}}